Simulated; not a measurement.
{"material": "amorphous Al₆₇Sc₃₃ oxide", "nominal_atomic_percent": {"Al": 26.8, "O": 60.0, "Sc": 13.2}, "how_its_cells_were_made": "The learned potential PET-MAD-S 1.6 cooled 6 melts of about 100 atoms (starting temperature 3200 to 3800 K) at 71 to 83 K/ps, with its pressure corrected to DFT's, to 45% of their starting temperature, and then to 300 K in a few ps. VASP, in r²SCAN+rVV10 without spin, then relaxed each glass's atoms and volume at 0 K. Springs kept the hot anions from pairing. So fast a quench leaves more disorder than a real glass has, and the composition may really crystallise or unmix.", "cell": "Number 4 of 6. One cell's values scatter about the glass's.", "atoms_in_the_cell": {"Al": 26, "O": 60, "Sc": 14}, "structure": {"method": "A learned potential's quench, last relaxed in r²SCAN+rVV10 by our DFT code.", "cubic_cell_side_angstrom": 10.464, "positions_angstrom": {"Al": [[7.31, 8.26, 9.04], [7.63, 5.51, 1.33], [2.32, 8.41, 3.06], [7.09, 3.05, 6.24], [7.1, 9.95, 0.99], [1.05, 1.91, 8.24], [6.76, 0.87, 3.37], [6.17, 2.58, 0.62], [1.88, 3.03, 0.18], [5.32, 5.91, 9.94], [2.27, 5.16, 3.68], [2.43, 0.23, 1.67], [2.62, 3.81, 6.13], [4.86, 3.22, 3.89], [4.58, 8.06, 5.61], [4.22, 4.36, 1.47], [4.24, 1.03, 5.57], [3.59, 0.9, 9.38], [9.4, 1.95, 0.02], [7.83, 4.28, 9.05], [10.24, 6.54, 9.07], [1.66, 0.08, 4.51], [8.33, 3.18, 2.79], [2.86, 6.2, 7.79], [0.63, 2.43, 2.78], [7.98, 8.2, 2.87]], "O": [[0.38, 2.7, 9.76], [1.77, 5.17, 5.36], [5.09, 9.78, 5.91], [3.94, 4.78, 3.29], [2.92, 10.33, 3.3], [7.28, 1.25, 6.49], [5.09, 4.09, 10.23], [10.12, 1.17, 7.43], [2.53, 4.49, 0.85], [3.38, 8.1, 1.49], [4.87, 2.83, 2.02], [7.05, 6.65, 2.65], [5.81, 7.47, 9.27], [5.84, 8.85, 1.56], [9.04, 7.93, 9.19], [1.22, 8.84, 4.47], [9.25, 7.46, 3.77], [6.65, 3.9, 7.77], [9.61, 2.43, 1.77], [6.27, 3.98, 4.91], [3.64, 4.68, 7.29], [2.61, 0.32, 5.95], [9.34, 5.05, 8.6], [3.48, 2.76, 5.01], [0.97, 4.1, 3.07], [0.82, 7.31, 10.29], [8.84, 3.42, 6.14], [1.1, 6.05, 7.93], [3.63, 0.12, 0.48], [4.25, 9.85, 8.57], [4.83, 6.03, 1.19], [3.76, 7.83, 4.08], [8.06, 1.88, 3.93], [2.91, 2.57, 9.3], [7.43, 9.22, 7.59], [7.9, 2.75, 9.97], [0.49, 1.37, 4.18], [8.78, 4.65, 3.61], [9.15, 9.74, 5.75], [3.56, 6.44, 9.42], [5.38, 1.65, 9.62], [5.37, 1.43, 4.23], [1.69, 6.62, 2.78], [1.78, 1.88, 1.55], [1.91, 0.41, 8.73], [1.28, 3.15, 7.01], [4.69, 1.73, 7.15], [1.15, 9.44, 1.73], [7.12, 5.55, 10.09], [3.42, 7.62, 6.87], [7.22, 9.64, 3.64], [9.19, 6.29, 6.03], [8.5, 8.97, 1.41], [6.26, 7.43, 5.28], [9.33, 5.87, 1.13], [9.55, 0.24, 10.01], [6.88, 1.1, 1.59], [7.14, 3.85, 1.71], [6.71, 9.79, 9.8], [0.57, 8.74, 7.35]], "Sc": [[5.06, 7.38, 2.64], [4.72, 3.31, 8.38], [2.47, 9.44, 7.42], [6.04, 0.4, 8.05], [7.63, 5.77, 4.83], [10.31, 4.73, 6.76], [7.09, 9.34, 5.65], [9.49, 9.85, 7.92], [10.24, 8.04, 5.55], [4.61, 8.85, 10.38], [10.18, 5.83, 2.82], [9.3, 1.45, 5.62], [10.23, 9.0, 0.42], [2.42, 6.54, 0.65]]}}, "density": {"method": "The volume that VASP's r²SCAN+rVV10 gave after the learned potential's quench.", "known_error": "It was 4% from the measured density (root mean square) in 45 oxide glasses and dense films.", "g_per_cm3": 3.32}, "thermal_conductivity": {"method": "Calculated by the harmonic theory of Allen and Feldman, in r²SCAN+rVV10 without spin, by our plane-wave PAW DFT code. That relaxed the cell's atoms again at its volume, to 0.003 eV/Å, and found its force constants by perturbation theory, at 500 eV and Γ. They were interpolated to 4×4×4 wavevectors, with the long-ranged forces of the Born charges. A mode's diffusivity sums its couplings to the others by the heat flux, and we gave that sum's delta function a Gaussian's standard deviation of 1.4 meV, which is four spacings of the lower half of the modes. The modes have Bose–Einstein statistics, and the structure is frozen at every temperature. Anharmonicity, the long free paths of sound waves, any electrons' heat and a film's interfaces are left out.", "known_error": "It usually reads low, and it failed its check on films. For about 55 bulk oxide glasses at room temperature, it gave a median 0.8 of the measured value, and 0.65 to 1.1 for eight in ten. About a quarter of those were measured as diffusivities, which we multiplied by our own heat capacities. For 19 oxide and nitride films the median was 0.8 too, but that range was 0.5 to 1.6, and it predicted the changes between one laboratory's films no better than assuming none. In–Zn and In–Ga–Zn oxides read 0.45 to 0.75, and no oxide of Hf or Zr could be checked. Other temperatures are nearly unchecked, and the cold values can be much lower still, as Si₃N₄'s was at 100 K.", "at_300_k_w_per_m_k": 1.38, "along_x_y_and_z_at_300_k_w_per_m_k": [1.36, 1.37, 1.41], "by_temperature_w_per_m_k": {"100 K": 0.558, "150 K": 0.867, "200 K": 1.1, "250 K": 1.26, "300 K": 1.38, "400 K": 1.53, "500 K": 1.61, "600 K": 1.67}}, "dielectric_response": {"method": "Perturbation theory in r²SCAN+rVV10 by our DFT code, on a shifted 2×2×2 mesh, with the ions' part from the harmonic modes at Γ. One soft mode can dominate that part in a cell.", "known_error": "These weren't themselves checked against measurements. In 356 oxide cells both constants were a median 2% above those of a method in VASP, whose static constant erred by about 25% against measured oxides. That one was 1.6 to 1.8 times too high for five of nine films with much La or Zr, and only 0.4 to 0.6 of the four highest measured constants, those of Nb₂O₅, SrTa₂O₆, LaLuO₃ and a bismuth borate.", "electronic_dielectric_constant": 3.28, "static_dielectric_constant": 11.4, "mean_born_charges_e": {"Al": 2.82, "O": -2.04, "Sc": 3.49}}, "run_times": ["r²SCAN+rVV10 relaxation, perturbation theory with a field and Allen–Feldman sums in our DFT code (100 atoms): 445 s on 16 vCPUs (AMD EPYC)."]}